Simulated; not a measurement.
{"formula": "Mg2MnN3", "space_group": "Cmc2_1", "property": "Bader charges", "method": {"name": "r²SCAN, with Bader's analysis of the density", "program": "our DFT code", "known_error": "In our tests on over 100 crystals, our DFT code's and VASP's mean charges of an element differed by 0.01 e in the median, and by about 0.3 e at most, in perchlorates, where our DFT code's match a calculation with all the electrons."}, "notes": ["Sites are numbered by element in the order of the structure's list, and are given only where an element's atoms differ by 0.05 e or more.", "A Bader charge is not an oxidation state: in a salt it's usually smaller, and in an alloy it also counts how the atoms share the space.", "Our own script averages the atoms' charges, and gives any maximum of the density on a bond between two like atoms of a non-metal or metalloid to those atoms.", "The remaining notes are on the crystal's structure and ground state.", "r²SCAN can choose the wrong magnetic order, or give one to a crystal that really has none."], "caution": "The crystal's structure or ground state is in some doubt; see the notes after the results.", "structure": {"cell": {"a": 9.894, "b": 5.77, "c": 4.913}, "sites": [["Mg", "8b", 0.1635, 0.1692, 0], ["Mn", "4a", 0, 0.3344, 0.4911], ["N", "4a", 0, 0.372, 0.1222], ["N", "8b", 0.1478, 0.1852, 0.5686]], "relaxed_in": "r²SCAN", "starting_structure": "a calculated one from the Materials Project"}, "values": {"mean_charges_e": {"Mg": 1.71, "Mn": 1.64, "N": -1.69}, "charges_of_unlike_sites_e": {"N1": -1.53, "N2": -1.76}, "mean_basin_volumes_Å3": {"Mg": 5.2, "Mn": 8.1, "N": 17.2}}, "ground_state": {"method": "r²SCAN", "program": "our DFT code", "energy_above_hull_meV_per_atom": 110, "magnetic_order": "antiferromagnetic", "kind_of_order_is_decided_in_this_method": false}, "notes_on_the_results": {"notes": ["The remaining notes are on the crystal's structure and ground state.", "The magnetic order is undecided, since the lowest states are too close to rank with confidence.", "The gap depends on the order: in r²SCAN and on the same k-points, another state, with a net moment of 2.0 μB per formula unit, has a gap that is 0.28 eV narrower.", "Without a U, the gap in r²SCAN of a compound with moments on an open d shell can be several times too narrow."]}, "run_times": {"this_property": ["Our DFT code, r²SCAN single point with Bader charges (24 atoms, 128 k-points, spin-polarised): 67 s on 16 vCPUs (AMD EPYC)."]}}